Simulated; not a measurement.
{"formula": "La2YPd4Sn3", "space_group": "P-4m2", "property": "electric field gradients and quadrupole couplings", "method": {"name": "r²SCAN", "program": "our DFT code", "known_error": "In our tests on 74 crystals, 83 quadrupole couplings of various elements lay typically 10% from the measured ones, and within 25% four times in five, though small ones can be far off."}, "notes": ["The gradients are for atoms at rest. Vzz is the tensor's principal value of largest size. A coupling is the size of eQVzz/h, for the isotope's tabulated quadrupole moment Q (Stone, IAEA, INDC(NDS)-0833, 2021). A site's number counts its element's sites in the structure's order.", "Spin–orbit coupling is left out, which can move the gradients at and beside Sn. In our tests it moved some heavy elements' by next to nothing, and Bi's in Bi₂Se₃ by over half."], "caution": "Some of these results are doubtful; see the notes after them.", "values": {"sites": {"La": {"Vzz_1e21_V_per_m2": 6.37, "asymmetry": 0.19, "Vzz_axis": "along c", "isotope": "139La", "quadrupole_coupling_size_MHz": 31.7, "highest_NQR_line_MHz": 6.78}, "Y": {"Vzz_1e21_V_per_m2": 11.2, "asymmetry": 0.0}, "Pd1": {"Vzz_1e21_V_per_m2": 2.26, "asymmetry": 0.0, "isotope": "105Pd", "quadrupole_coupling_size_MHz": 36.1, "highest_NQR_line_MHz": 10.8}, "Pd2": {"Vzz_1e21_V_per_m2": 1.3, "asymmetry": 0.0, "isotope": "105Pd", "quadrupole_coupling_size_MHz": 20.7, "highest_NQR_line_MHz": 6.2}, "Pd3": {"Vzz_1e21_V_per_m2": 15.1, "asymmetry": 0.45, "isotope": "105Pd", "quadrupole_coupling_size_MHz": 241, "highest_NQR_line_MHz": 69.6}, "Sn1": {"Vzz_1e21_V_per_m2": 9.62, "asymmetry": 0.0}, "Sn2": {"Vzz_1e21_V_per_m2": -1.25, "asymmetry": 0.41}}}, "structure": {"cell": {"a": 4.617, "c": 11.074}, "sites": [["La", "2g", 0, 0.5, 0.277], ["Y", "1a", 0, 0, 0], ["Pd", "1c", 0.5, 0.5, 0.5], ["Pd", "1d", 0, 0, 0.5], ["Pd", "2g", 0, 0.5, 0.8576], ["Sn", "1b", 0.5, 0.5, 0], ["Sn", "2g", 0, 0.5, 0.6228]], "relaxed_in": "r²SCAN", "starting_structure": "a calculated one from the Alexandria database"}, "ground_state": {"method": "r²SCAN", "program": "our DFT code", "energy_above_hull_meV_per_atom": 65, "magnetic_order": "none"}, "notes_on_the_results": {"notes": ["The gradient at Pd1, Pd2 and Pd3 is what is left of large parts that cancel. In our repeats of gradients over 0.3 × 10²¹ V/m² that passed our other checks, our DFT code's and VASP's sizes differed by over a quarter at 3 of 36 sites of Pd and 12 of 55 of Pt.", "At Y, Pd1, Pd2, Pd3, Sn1 and Sn2, a coarser mesh of k-points may change the gradient by up to a quarter, or by 0.04 × 10²¹ V/m² where it is small."]}, "run_times": {"this_property": ["Our DFT code, r²SCAN single point with electric field gradients (10 atoms, 1,620 k-points): 31 s on 16 vCPUs (AMD EPYC).", "Our DFT code, r²SCAN single point with electric field gradients (10 atoms, 784 k-points): 50 s on 4 vCPUs (AMD EPYC).", "Together these used 12 vCPU-minutes."]}}